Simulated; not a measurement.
{"formula": "Pd2Sn4Sb", "space_group": "R-3m", "property": "Mössbauer parameters", "of": {"nucleus": "119Sn"}, "method": {"name": "r²SCAN", "program": "dft", "known_error": "In our tests its isomer shifts missed 27 measured ones by 0.12 mm/s on average, and its splittings were typically a quarter off, and too large for tin(II)."}, "notes": ["The parameters are for atoms at rest. Velocities are for the γ ray of 23.87 keV. The splitting has the sign of eQVzz, for the excited level's tabulated quadrupole moment Q of −132 mb (Stone, IAEA, INDC(NDS)-0833, 2021). A site's number counts its element's sites in the structure's order.", "The isomer shift is against CaSnO₃ or SnO₂, from the density at the nucleus by a straight line that is fitted to the measured shifts of 27 sites. How well it ranks similar crystals hasn't been tested.", "Spin–orbit coupling is left out, which can move the gradients at and beside Sn and Sb. In our tests it moved some heavy elements' by next to nothing, and Bi's in Bi₂Se₃ by over half."], "values": {"sites": {"Sn1": {"isomer_shift_mm_per_s": 2.14, "quadrupole_splitting_mm_per_s": -0.16, "Vzz_1e21_V_per_m2": 1.88, "asymmetry": 0, "Vzz_axis": "along c (towards a neighbouring Pd)"}, "Sn2": {"isomer_shift_mm_per_s": 2.52, "quadrupole_splitting_mm_per_s": -0.36, "Vzz_1e21_V_per_m2": 4.32, "asymmetry": 0, "Vzz_axis": "along c"}}, "mean_isomer_shift_mm_per_s": 2.33}, "structure": {"cell": {"a": 4.524, "c": 28.577}, "sites": [["Pd", "6c", 0, 0, 0.1031], ["Sn", "6c", 0, 0, 0.1998], ["Sn", "6c", 0, 0, 0.3952], ["Sb", "3a", 0, 0, 0]], "relaxed_in": "r²SCAN", "starting_structure": "a calculated one from the Alexandria database"}, "ground_state": {"method": "r²SCAN", "program": "dft", "energy_above_hull_meV_per_atom": 77, "magnetic_order": "none"}, "notes_on_the_results": {"notes": ["By Löwdin's projections, Sn1's valence shell holds 1.48 s and 2.49 p electrons, of which the p orbital along the axis of Vzz holds 0.82 electrons, and the two across it 0.84 each on average; Sn2's valence shell holds 1.60 s and 2.41 p electrons, of which the p orbital along the axis of Vzz holds 0.78 electrons, and the two across it 0.81 each on average. These counts move charge from anions to cations, so they compare only between sites with like neighbours, and to about 0.03 electron. In our tests an imbalance of under 0.2 electron followed the gradient poorly. In a few test crystals an s electron was worth about +3.6 mm/s of shift, and a p electron −0.4."]}, "run_times": {"this_property": ["r²SCAN single point with electric field gradients, 2 runs (7 atoms): 9 s (1,372 k-points) and 14 s (2,700 k-points) on 16 vCPUs (AMD EPYC).", "r²SCAN single point (7 atoms, 578 k-points): 23 s on 4 vCPUs (AMD EPYC).", "Together these used 7.7 vCPU-minutes."]}}